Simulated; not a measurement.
{"formula": "Ce2MnO2Te2", "space_group": "C2/m", "property": "magnetic ordering temperature, exchange couplings and magnons", "method": {"name": "r²SCAN fit to collinear orders' energies, with a classical Monte Carlo", "program": "The DFT code and UppASD 6.0.2", "known_error": "On insulators in our tests, it came within a quarter of the measured ordering temperature for 8 of 17, and was mostly too high."}, "notes": ["The couplings are from the energies of collinear orders, with the relaxed crystal held. 31 runs were made, in cells of up to 14 atoms. The k-meshes have 60 to 120 points.", "The Curie–Weiss temperature is much rougher than an ordering temperature, and can have the wrong sign where couplings compete.", "For Cr, Mn, Fe and Ni, r²SCAN's couplings are about 1.2 to 2.2 times too strong (judging by Alaei et al., arXiv:2504.15764). Classical spins order too low, which partly hides that in the temperature.", "The remaining notes are on the crystal's structure and ground state.", "r²SCAN leaves the 4f electron of trivalent Ce at the Fermi level, which can make an insulator a metal. A partly filled 4f shell has several states in r²SCAN, and a calculation can end in one that is up to 0.1 eV per atom above the lowest.", "Beside the open 4f shell of trivalent Ce, Eu or Yb, the gap in r²SCAN usually opens at the 4f levels, and was 4 to 8 times too narrow in our tests on five oxides.", "r²SCAN can choose the wrong magnetic order, or give one to a crystal that really has none."], "caution": "Some of these results are doubtful; see the notes after them.", "values": {"neel_temperature_K": null}, "structure": {"cell": {"a": 11.856, "b": 4.071, "c": 7.671, "beta": 122.54}, "sites": [["Ce", "4i", 0.1944, 0, 0.7673], ["Mn", "2a", 0, 0, 0], ["O", "4i", 0.1961, 0, 0.0748], ["Te", "4i", 0.4366, 0, 0.6757]], "relaxed_in": "r²SCAN", "starting_structure": "a calculated one from the Alexandria database"}, "ground_state": {"method": "r²SCAN", "program": "dft", "energy_above_hull_meV_per_atom": 44, "magnetic_order": "antiferromagnetic"}, "notes_on_the_results": {"notes": ["Those differ slightly, which adds to the error of any difference between the runs, and can by itself fail a check.", "The fit is too poor for any of the figures below to be given as a value. Such a misfit comes from couplings of more than two spins, from orbitals that are filled differently in different orders, or from longer couplings than could be fitted.", "They are fitted to E = −Σ J e·e over pairs of unit vectors, so a positive J favours parallel spins. There are 7 couplings, out to 5.0 Å, which take in those of longer bonds. Of the couplings, 6 are too small to tell from none, and taken as none. The fit misses the energies by 2.3 meV per spin, where those energies span 11 meV per spin. The spins are Ce 1.0 and Mn 5.0 μB, by the orders' net moments. Spin–orbit coupling is left out, and the functional describes the f moments of Ce badly, so what follows may be far from the truth.", "The chief couplings in meV, each with the first atom's number of such neighbours: Ce–Ce +2.25 (1 at 4.21 Å).", "All of one atom's couplings add up to: Ce +2.25, Mn 0.00 meV.", "In the model this order is stable against every small turn, so no spiral, canting or other order lies lower.", "In a classical Monte Carlo (UppASD) it is disordered even at a twenty-fifth of the 8.7 K of mean field, so no ordering temperature or magnons are given. Its couplings of over a twentieth of the strongest join the spins only into small groups. The Curie–Weiss temperature is +0.65 K for these classical spins.", "With the same couplings, quantum spins that all had one S would have mean-field and Curie–Weiss temperatures (S + 1)/S times as large as these classical ones. But the model's moments differ in size, and if the real spins do too, no such factor holds."]}, "run_times": {"this_property": ["r²SCAN single point, 10 runs (14 atoms, spin-polarised): from 20 s (60 k-points) to 43 s (80 k-points) on 16 vCPUs, summing to 5.4 min.", "r²SCAN single point, 12 runs (14 atoms, 80 k-points, spin-polarised): 39 s to 4.7 min each on 16 vCPUs, summing to 23 min.", "r²SCAN single point, 9 runs (spin-polarised): from 94 s (7 atoms, 120 k-points) to 18 min (14 atoms, 60 k-points) on 4 vCPUs (Intel Xeon), summing to 66 min.", "UppASD, classical Heisenberg Monte Carlo temperature scan with the model's ground state and spin waves (6 spins and 2 couplings per cell, supercells of some thousands of spins): 6 s on 16 vCPUs (AMD EPYC).", "Together these used 12 vCPU-hours."]}}